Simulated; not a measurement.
{"formula": "La2YAg3", "space_group": "P4/mmm", "property": "plasma frequency and Fermi velocity", "method": {"name": "r²SCAN", "program": "The DFT code and BoltzTraP2 26.3.1", "known_error": "In our tests on 28 metals, its plasma frequencies missed the measured ones by 13% in the median and were mostly too high, most of all in the magnets Fe and FeSn, at 1.7 and 2.6 times the measured."}, "notes": ["BoltzTraP2 interpolated the bands from 330 irreducible k-points. The sums over the Fermi surface are at 300 K, without spin–orbit coupling. The plasma frequency is Drude's, unscreened. All electrons are taken to have one mean free path λ, which isn't calculated. Correlations that make electrons heavier are left out."], "values": {"plasma_frequency_eV": 4.61, "rms_fermi_velocity_1e5_m_per_s": 5.45, "resistivity_times_mean_free_path_1e-16_ohm_m2": 13.2, "lowest_plasma_frequency_eV": 3.92, "highest_plasma_frequency_eV": 4.92, "resistivity_times_mean_free_path_along_best_axis_1e-16_ohm_m2": 11.8, "resistivity_times_mean_free_path_along_worst_axis_1e-16_ohm_m2": 17.3}, "structure": {"cell": {"a": 3.739, "c": 11.324}, "sites": [["La", "2g", 0, 0, 0.3274], ["Y", "1a", 0, 0, 0], ["Ag", "1d", 0.5, 0.5, 0.5], ["Ag", "2h", 0.5, 0.5, 0.1466]], "relaxed_in": "r²SCAN", "starting_structure": "a calculated one from the Alexandria database"}, "ground_state": {"method": "r²SCAN", "program": "dft", "energy_above_hull_meV_per_atom": 9, "magnetic_order": "none"}, "notes_on_the_results": {"notes": ["The plasma frequency is 4.92 eV in the ab plane and 3.92 along c, with a root mean square of 4.61. On their own k-mesh, these sums have 0.72 states per eV and atom at the Fermi level.", "The resistivity times λ is 11.8 × 10⁻¹⁶ Ω m² in the ab plane and 17.3 along c, with a harmonic mean of 13.2."]}, "run_times": {"this_property": ["r²SCAN single point with band energies, 2 runs (6 atoms, 288 k-points): 8 s (bands at 60 k-points) and 11 s (bands at 140 k-points) on 4 vCPUs (AMD EPYC).", "r²SCAN single point with band energies, 3 runs (6 atoms, 288 k-points): from 8 s (bands at 330 k-points) to 14 s (bands at 320 k-points) on 16 vCPUs (AMD EPYC), summing to 34 s.", "BoltzTraP2, band interpolation and Boltzmann transport, 3 runs (6 atoms): from 4 s (7 bands, 60 irreducible k-points) to 9 s (6 bands, 330 irreducible k-points) on 4 vCPUs (AMD EPYC), summing to 20 s.", "Together these used 12 vCPU-minutes."]}}